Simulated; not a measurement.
{"formula": "SbF5", "space_group": "I4/m", "property": "effective masses", "method": {"name": "r²SCAN+rVV10 without spin–orbit coupling or phonons, as the bare bands' conductivity masses, averaged over each edge's carriers at 300 K", "program": "Our DFT code and BoltzTraP2 26.3.1", "known_error": "We have no test on bands as narrow as its holes', whose masses depend strongly on the functional, and whose real carriers often hop as small polarons, while in our tests the electrons' masses of 12 semiconductors were 8% off HSE06's."}, "notes": ["A carrier's mass is the harmonic mean over directions.", "The distance to the next band is the least at one k-point, among the states within 0.1 eV of the edge.", "Coordinates of k are in the reciprocal axes of the conventional cell.", "The remaining notes are on the crystal's structure and ground state.", "The gap of a halide in r²SCAN+rVV10 is typically 25 to 35% too narrow, by our tests."], "caution": "The crystal's structure or ground state is in some doubt; see the notes after the results.", "structure": {"cell": {"a": 6.253, "c": 4.047}, "sites": [["Sb", "2a", 0, 0, 0], ["F", "2b", 0, 0, 0.5], ["F", "8h", 0.0922, 0.2821, 0]], "relaxed_in": "r²SCAN+rVV10", "starting_structure": "a calculated one from the Alexandria database"}, "values": {"electron_mass_mₑ": 0.83, "electron_masses_by_direction_mₑ": {"in the ab plane": 0.94, "along c": 0.67}, "electron_density_of_states_mass_mₑ": 0.82, "effective_density_of_conduction_states_at_300_K_per_cm3": 1.9e+19, "conduction_bottom_at": "Γ", "distance_to_the_next_conduction_band_eV": "over 5", "hole_mass_mₑ": 16, "hole_masses_by_direction_mₑ": {"in the ab plane": 15, "along c": 20}, "hole_density_of_states_mass_mₑ": 26, "effective_density_of_valence_states_at_300_K_per_cm3": 3.4e+21, "valence_top_at": "near k = (0.71, 0.29, 0)", "distance_to_the_next_valence_band_eV": 0.22}, "ground_state": {"method": "r²SCAN+rVV10", "program": "our DFT code", "energy_above_hull_meV_per_atom": 0, "magnetic_order": "none"}, "notes_on_the_results": {"notes": ["Electrons, whose edge lies at Γ: 0.94 mₑ in the ab plane and 0.67 along c, with a harmonic mean of 0.83. Their density-of-states mass, with all bands and valleys, is 0.82 mₑ. At the edge's own wavevector, the next band lies 7.63 eV higher. Among the states within 0.1 eV of the edge, that vertical distance falls to about 7.41 eV.", "The remaining notes are on the crystal's structure and ground state.", "Only estimates put some other structures of this formula higher, so one may still be lower. They rest on stored DFT results in VASP's r²SCAN+rVV10, shifted by a fit to the scale of our DFT code's r²SCAN+rVV10. Only the shift depends on structures that a learned potential relaxed."]}, "run_times": {"this_property": ["Our DFT code, r²SCAN+rVV10 single point with band energies, 6 runs (6 atoms, 108 k-points): from 5 s (bands at 1 k-point) to 11 s (bands at 320 k-points) on 4 vCPUs (AMD EPYC), summing to 48 s.", "BoltzTraP2, band interpolation and Boltzmann transport (6 atoms, 5 bands, 429 irreducible k-points): 13 s on 4 vCPUs (Intel Xeon).", "Together these used 4.1 vCPU-minutes."]}}